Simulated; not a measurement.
{"series": "A molecule breaks one of a surface atom's bonds (the etchant: H₂O; the surface: β-Si₃N₄(0001) with 6.0 OH and 6.0 NH per nm²; the site: 1; the bond: to *N (a back bond); the atom's end groups: (OH); the atom's bonds to the solid: 3)", "what_changes": "the proton's relay", "about": "These values are gathered from the members' own records, and the series may have further members that aren't given here. A pair of members is compared in the methods that have both. The methods disagree on it if two put it in opposite orders, each by more than any stated margin, and it's otherwise too close to tell if one is within that margin. Signs are counted likewise. A percentage is null where the mean size is within the margin. Agreement between methods doesn't show that they're right.", "quantities": [{"quantity": "the barrier from the lowest earlier minimum on the surface to the saddle, in eV", "methods_and_checks": ["Plane-wave PAW DFT on slabs in VASP 6.6.1, with no zero-point terms. A learned potential proposed the structures, r²SCAN+rVV10 converged them, and any other method is a single point on those. Where 17 saddles from the same search were set against experiments, mostly for small molecules on silicon and metals, r²SCAN+rVV10's energy from the gas was off by 0.38 eV on average (70% of their mean size), and too low in 16. Against seven measured activation energies of eliminations from silanes, halodisilanes and germanes in the gas, r²SCAN+rVV10 with zero-point terms was off by 0.18 eV on average (8%), and missed our mark on the changes between like reactions (0.28 eV off, or about 100% of their mean size). On those molecules ωB97M-V (7%) and CCSD(T) (5%) met our marks. The highest step of one atom's removal didn't predict the measured activation energies of eight whole etches of Si and SiO₂, and missed our mark. Three of those, all by halogens or their atoms, had a stage for which no path to a stable product was found, and the other five were off by 0.8 eV on average (about 80%). These checks, and any counts of repeated searches, are from calculations in our DFT code, another code. The quickest 26 of 28 steps that were searched afresh in both codes had the same sort of outcome, though in one a search found only a part of the path. Their r²SCAN+rVV10 barriers and other energies differed by a mean 0.018 eV (under 2%), and by at most 0.05 eV but for two reaction energies (0.13 and 0.28 eV), whose searches probably found different products. The other 2 weren't compared. RPBE has no dispersion term, so can put a state that dispersion binds, as it does a large adsorbed molecule, far too high. The methods' agreement is therefore also counted without it. A value “on a cluster” is a hybrid's on the slab, corrected to the named method on a cluster that is cut from it, and so isn't independent of that hybrid's."], "members": [{"member": "H₂O", "note": "Its own record lists a doubt.", "r²SCAN+rVV10": 2.09, "CCSD(T) on a cluster": 2.33, "HSE06-D3(BJ)": 2.23, "rev-vdW-DF2": 2.02, "RPBE": 2.39, "ωB97M-V on a cluster": 2.31}, {"member": "a group of the surface", "note": "Its own record lists a doubt. Its saddle is very loose, or another motion's.", "r²SCAN+rVV10": 1.98, "CCSD(T) on a cluster": 2.1, "HSE06-D3(BJ)": 2.08, "rev-vdW-DF2": 1.9, "RPBE": 2.11, "ωB97M-V on a cluster": 2.02}, {"member": "none", "note": "Its own record lists a doubt.", "r²SCAN+rVV10": 1.97, "CCSD(T) on a cluster": 2.1, "HSE06-D3(BJ)": 2.04, "rev-vdW-DF2": 1.9, "RPBE": 2.12, "ωB97M-V on a cluster": 2.07}], "agreement": {"margin": 0.03, "all methods but CCSD(T) on a cluster and RPBE and ωB97M-V on a cluster": {"on_each_member's_sign": {"agree": 3, "disagree": 0}, "on_each_pair's_order": {"agree": 2, "disagree": 0, "too_close_to_tell": 1}}, "all methods": {"on_each_member's_sign": {"agree": 3, "disagree": 0}, "on_each_pair's_order": {"agree": 2, "disagree": 1}}, "HSE06-D3(BJ) against r²SCAN+rVV10": {"on_each_member's_sign": {"agree": 3, "disagree": 0}, "on_each_pair's_order": {"agree": 2, "disagree": 0, "too_close_to_tell": 1}, "mean_difference": 0.103, "mean_absolute_difference_as_percent_of_the_mean_size": 5.1, "mean_absolute_difference_in_changes_between_members_as_percent_of_their_mean_size": 58.3}, "rev-vdW-DF2 against r²SCAN+rVV10": {"on_each_member's_sign": {"agree": 3, "disagree": 0}, "on_each_pair's_order": {"agree": 2, "disagree": 0, "too_close_to_tell": 1}, "mean_difference": -0.0733, "mean_absolute_difference_as_percent_of_the_mean_size": 3.6, "mean_absolute_difference_in_changes_between_members_as_percent_of_their_mean_size": 8.3}, "CCSD(T) on a cluster against r²SCAN+rVV10": {"on_each_member's_sign": {"agree": 3, "disagree": 0}, "on_each_pair's_order": {"agree": 2, "disagree": 0, "too_close_to_tell": 1}, "mean_difference": 0.163, "mean_absolute_difference_as_percent_of_the_mean_size": 8.1, "mean_absolute_difference_in_changes_between_members_as_percent_of_their_mean_size": 100.0}, "RPBE against r²SCAN+rVV10": {"on_each_member's_sign": {"agree": 3, "disagree": 0}, "on_each_pair's_order": {"agree": 2, "disagree": 0, "too_close_to_tell": 1}, "mean_difference": 0.193, "mean_absolute_difference_as_percent_of_the_mean_size": 9.6, "mean_absolute_difference_in_changes_between_members_as_percent_of_their_mean_size": 141.7}, "ωB97M-V on a cluster against r²SCAN+rVV10": {"on_each_member's_sign": {"agree": 3, "disagree": 0}, "on_each_pair's_order": {"agree": 2, "disagree": 0, "too_close_to_tell": 1}, "mean_difference": 0.12, "mean_absolute_difference_as_percent_of_the_mean_size": 6.0, "mean_absolute_difference_in_changes_between_members_as_percent_of_their_mean_size": 150.0}}}, {"quantity": "the largest rise on the whole way from the reactants to the products, any desorption included, in eV", "methods_and_checks": ["Plane-wave PAW DFT on slabs in VASP 6.6.1, with no zero-point terms. A learned potential proposed the structures, r²SCAN+rVV10 converged them, and any other method is a single point on those. Where 17 saddles from the same search were set against experiments, mostly for small molecules on silicon and metals, r²SCAN+rVV10's energy from the gas was off by 0.38 eV on average (70% of their mean size), and too low in 16. Against seven measured activation energies of eliminations from silanes, halodisilanes and germanes in the gas, r²SCAN+rVV10 with zero-point terms was off by 0.18 eV on average (8%), and missed our mark on the changes between like reactions (0.28 eV off, or about 100% of their mean size). On those molecules ωB97M-V (7%) and CCSD(T) (5%) met our marks. The highest step of one atom's removal didn't predict the measured activation energies of eight whole etches of Si and SiO₂, and missed our mark. Three of those, all by halogens or their atoms, had a stage for which no path to a stable product was found, and the other five were off by 0.8 eV on average (about 80%). These checks, and any counts of repeated searches, are from calculations in our DFT code, another code. The quickest 26 of 28 steps that were searched afresh in both codes had the same sort of outcome, though in one a search found only a part of the path. Their r²SCAN+rVV10 barriers and other energies differed by a mean 0.018 eV (under 2%), and by at most 0.05 eV but for two reaction energies (0.13 and 0.28 eV), whose searches probably found different products. The other 2 weren't compared. RPBE has no dispersion term, so can put a state that dispersion binds, as it does a large adsorbed molecule, far too high. The methods' agreement is therefore also counted without it. A value “on a cluster” is a hybrid's on the slab, corrected to the named method on a cluster that is cut from it, and so isn't independent of that hybrid's."], "members": [{"member": "H₂O", "note": "Its own record lists a doubt.", "r²SCAN+rVV10": 2.09, "CCSD(T) on a cluster": 2.33, "HSE06-D3(BJ)": 2.23, "rev-vdW-DF2": 2.02, "RPBE": 2.39, "ωB97M-V on a cluster": 2.31}, {"member": "a group of the surface", "note": "Its own record lists a doubt. Its saddle is very loose, or another motion's.", "r²SCAN+rVV10": 1.98, "CCSD(T) on a cluster": 2.1, "HSE06-D3(BJ)": 2.08, "rev-vdW-DF2": 1.9, "RPBE": 2.11, "ωB97M-V on a cluster": 2.02}, {"member": "none", "note": "Its own record lists a doubt.", "r²SCAN+rVV10": 1.97, "CCSD(T) on a cluster": 2.1, "HSE06-D3(BJ)": 2.04, "rev-vdW-DF2": 1.9, "RPBE": 2.12, "ωB97M-V on a cluster": 2.07}], "agreement": {"margin": 0.03, "all methods but CCSD(T) on a cluster and RPBE and ωB97M-V on a cluster": {"on_each_member's_sign": {"agree": 3, "disagree": 0}, "on_each_pair's_order": {"agree": 2, "disagree": 0, "too_close_to_tell": 1}}, "all methods": {"on_each_member's_sign": {"agree": 3, "disagree": 0}, "on_each_pair's_order": {"agree": 2, "disagree": 1}}, "HSE06-D3(BJ) against r²SCAN+rVV10": {"on_each_member's_sign": {"agree": 3, "disagree": 0}, "on_each_pair's_order": {"agree": 2, "disagree": 0, "too_close_to_tell": 1}, "mean_difference": 0.103, "mean_absolute_difference_as_percent_of_the_mean_size": 5.1, "mean_absolute_difference_in_changes_between_members_as_percent_of_their_mean_size": 58.3}, "rev-vdW-DF2 against r²SCAN+rVV10": {"on_each_member's_sign": {"agree": 3, "disagree": 0}, "on_each_pair's_order": {"agree": 2, "disagree": 0, "too_close_to_tell": 1}, "mean_difference": -0.0733, "mean_absolute_difference_as_percent_of_the_mean_size": 3.6, "mean_absolute_difference_in_changes_between_members_as_percent_of_their_mean_size": 8.3}, "CCSD(T) on a cluster against r²SCAN+rVV10": {"on_each_member's_sign": {"agree": 3, "disagree": 0}, "on_each_pair's_order": {"agree": 2, "disagree": 0, "too_close_to_tell": 1}, "mean_difference": 0.163, "mean_absolute_difference_as_percent_of_the_mean_size": 8.1, "mean_absolute_difference_in_changes_between_members_as_percent_of_their_mean_size": 100.0}, "RPBE against r²SCAN+rVV10": {"on_each_member's_sign": {"agree": 3, "disagree": 0}, "on_each_pair's_order": {"agree": 2, "disagree": 0, "too_close_to_tell": 1}, "mean_difference": 0.193, "mean_absolute_difference_as_percent_of_the_mean_size": 9.6, "mean_absolute_difference_in_changes_between_members_as_percent_of_their_mean_size": 141.7}, "ωB97M-V on a cluster against r²SCAN+rVV10": {"on_each_member's_sign": {"agree": 3, "disagree": 0}, "on_each_pair's_order": {"agree": 2, "disagree": 0, "too_close_to_tell": 1}, "mean_difference": 0.12, "mean_absolute_difference_as_percent_of_the_mean_size": 6.0, "mean_absolute_difference_in_changes_between_members_as_percent_of_their_mean_size": 150.0}}}, {"quantity": "the saddle's energy from the gas, in eV", "methods_and_checks": ["Plane-wave PAW DFT on slabs in VASP 6.6.1, with no zero-point terms. A learned potential proposed the structures, r²SCAN+rVV10 converged them, and any other method is a single point on those. Where 17 saddles from the same search were set against experiments, mostly for small molecules on silicon and metals, r²SCAN+rVV10's energy from the gas was off by 0.38 eV on average (70% of their mean size), and too low in 16. Against seven measured activation energies of eliminations from silanes, halodisilanes and germanes in the gas, r²SCAN+rVV10 with zero-point terms was off by 0.18 eV on average (8%), and missed our mark on the changes between like reactions (0.28 eV off, or about 100% of their mean size). On those molecules ωB97M-V (7%) and CCSD(T) (5%) met our marks. The highest step of one atom's removal didn't predict the measured activation energies of eight whole etches of Si and SiO₂, and missed our mark. Three of those, all by halogens or their atoms, had a stage for which no path to a stable product was found, and the other five were off by 0.8 eV on average (about 80%). These checks, and any counts of repeated searches, are from calculations in our DFT code, another code. The quickest 26 of 28 steps that were searched afresh in both codes had the same sort of outcome, though in one a search found only a part of the path. Their r²SCAN+rVV10 barriers and other energies differed by a mean 0.018 eV (under 2%), and by at most 0.05 eV but for two reaction energies (0.13 and 0.28 eV), whose searches probably found different products. The other 2 weren't compared. RPBE has no dispersion term, so can put a state that dispersion binds, as it does a large adsorbed molecule, far too high. The methods' agreement is therefore also counted without it. A value “on a cluster” is a hybrid's on the slab, corrected to the named method on a cluster that is cut from it, and so isn't independent of that hybrid's."], "members": [{"member": "H₂O", "note": "Its own record lists a doubt.", "r²SCAN+rVV10": 0.83, "CCSD(T) on a cluster": 1.26, "HSE06-D3(BJ)": 1.09, "rev-vdW-DF2": 0.88, "RPBE": 1.91, "ωB97M-V on a cluster": 1.18}, {"member": "a group of the surface", "note": "Its own record lists a doubt. Its saddle is very loose, or another motion's.", "r²SCAN+rVV10": 1.35, "CCSD(T) on a cluster": 1.54, "HSE06-D3(BJ)": 1.5, "rev-vdW-DF2": 1.32, "RPBE": 1.88, "ωB97M-V on a cluster": 1.46}, {"member": "none", "note": "Its own record lists a doubt.", "r²SCAN+rVV10": 1.33, "CCSD(T) on a cluster": 1.55, "HSE06-D3(BJ)": 1.46, "rev-vdW-DF2": 1.32, "RPBE": 1.89, "ωB97M-V on a cluster": 1.5}], "agreement": {"margin": 0.03, "all methods but CCSD(T) on a cluster and RPBE and ωB97M-V on a cluster": {"on_each_member's_sign": {"agree": 3, "disagree": 0}, "on_each_pair's_order": {"agree": 2, "disagree": 0, "too_close_to_tell": 1}}, "all methods": {"on_each_member's_sign": {"agree": 3, "disagree": 0}, "on_each_pair's_order": {"agree": 0, "disagree": 1, "too_close_to_tell": 2}}, "HSE06-D3(BJ) against r²SCAN+rVV10": {"on_each_member's_sign": {"agree": 3, "disagree": 0}, "on_each_pair's_order": {"agree": 2, "disagree": 0, "too_close_to_tell": 1}, "mean_difference": 0.18, "mean_absolute_difference_as_percent_of_the_mean_size": 15.4, "mean_absolute_difference_in_changes_between_members_as_percent_of_their_mean_size": 25.0}, "rev-vdW-DF2 against r²SCAN+rVV10": {"on_each_member's_sign": {"agree": 3, "disagree": 0}, "on_each_pair's_order": {"agree": 2, "disagree": 0, "too_close_to_tell": 1}, "mean_difference": 0.00333, "mean_absolute_difference_as_percent_of_the_mean_size": 2.6, "mean_absolute_difference_in_changes_between_members_as_percent_of_their_mean_size": 15.4}, "CCSD(T) on a cluster against r²SCAN+rVV10": {"on_each_member's_sign": {"agree": 3, "disagree": 0}, "on_each_pair's_order": {"agree": 2, "disagree": 0, "too_close_to_tell": 1}, "mean_difference": 0.28, "mean_absolute_difference_as_percent_of_the_mean_size": 23.9, "mean_absolute_difference_in_changes_between_members_as_percent_of_their_mean_size": 46.2}, "RPBE against r²SCAN+rVV10": {"on_each_member's_sign": {"agree": 3, "disagree": 0}, "on_each_pair's_order": {"agree": 0, "disagree": 0, "too_close_to_tell": 3}, "mean_difference": 0.723, "mean_absolute_difference_as_percent_of_the_mean_size": 61.8, "mean_absolute_difference_in_changes_between_members_as_percent_of_their_mean_size": 105.8}, "ωB97M-V on a cluster against r²SCAN+rVV10": {"on_each_member's_sign": {"agree": 3, "disagree": 0}, "on_each_pair's_order": {"agree": 2, "disagree": 0, "too_close_to_tell": 1}, "mean_difference": 0.21, "mean_absolute_difference_as_percent_of_the_mean_size": 17.9, "mean_absolute_difference_in_changes_between_members_as_percent_of_their_mean_size": 46.2}}}, {"quantity": "the adsorption energy, in eV", "methods_and_checks": ["Plane-wave PAW DFT on slabs in VASP 6.6.1, with no zero-point terms. A learned potential proposed the structures, r²SCAN+rVV10 converged them, and any other method is a single point on those. Where 17 saddles from the same search were set against experiments, mostly for small molecules on silicon and metals, r²SCAN+rVV10's energy from the gas was off by 0.38 eV on average (70% of their mean size), and too low in 16. Against seven measured activation energies of eliminations from silanes, halodisilanes and germanes in the gas, r²SCAN+rVV10 with zero-point terms was off by 0.18 eV on average (8%), and missed our mark on the changes between like reactions (0.28 eV off, or about 100% of their mean size). On those molecules ωB97M-V (7%) and CCSD(T) (5%) met our marks. The highest step of one atom's removal didn't predict the measured activation energies of eight whole etches of Si and SiO₂, and missed our mark. Three of those, all by halogens or their atoms, had a stage for which no path to a stable product was found, and the other five were off by 0.8 eV on average (about 80%). These checks, and any counts of repeated searches, are from calculations in our DFT code, another code. The quickest 26 of 28 steps that were searched afresh in both codes had the same sort of outcome, though in one a search found only a part of the path. Their r²SCAN+rVV10 barriers and other energies differed by a mean 0.018 eV (under 2%), and by at most 0.05 eV but for two reaction energies (0.13 and 0.28 eV), whose searches probably found different products. The other 2 weren't compared. RPBE has no dispersion term, so can put a state that dispersion binds, as it does a large adsorbed molecule, far too high. The methods' agreement is therefore also counted without it. A value “on a cluster” is a hybrid's on the slab, corrected to the named method on a cluster that is cut from it, and so isn't independent of that hybrid's."], "members": [{"member": "H₂O", "note": "Its own record lists a doubt.", "r²SCAN+rVV10": -1.26, "CCSD(T) on a cluster": -1.07, "HSE06-D3(BJ)": -1.14, "rev-vdW-DF2": -1.14, "RPBE": -0.48, "ωB97M-V on a cluster": -1.13}, {"member": "a group of the surface", "note": "Its own record lists a doubt.", "r²SCAN+rVV10": -0.64, "CCSD(T) on a cluster": -0.56, "HSE06-D3(BJ)": -0.58, "rev-vdW-DF2": -0.58, "RPBE": -0.23, "ωB97M-V on a cluster": -0.56}, {"member": "none", "note": "Its own record lists a doubt.", "r²SCAN+rVV10": -0.64, "CCSD(T) on a cluster": -0.55, "HSE06-D3(BJ)": -0.58, "rev-vdW-DF2": -0.58, "RPBE": -0.23, "ωB97M-V on a cluster": -0.57}], "agreement": {"margin": 0.03, "all methods but CCSD(T) on a cluster and RPBE and ωB97M-V on a cluster": {"on_each_member's_sign": {"agree": 3, "disagree": 0}, "on_each_pair's_order": {"agree": 2, "disagree": 0, "too_close_to_tell": 1}}, "all methods": {"on_each_member's_sign": {"agree": 3, "disagree": 0}, "on_each_pair's_order": {"agree": 2, "disagree": 0, "too_close_to_tell": 1}}, "HSE06-D3(BJ) against r²SCAN+rVV10": {"on_each_member's_sign": {"agree": 3, "disagree": 0}, "on_each_pair's_order": {"agree": 2, "disagree": 0, "too_close_to_tell": 1}, "mean_difference": 0.08, "mean_absolute_difference_as_percent_of_the_mean_size": 9.4, "mean_absolute_difference_in_changes_between_members_as_percent_of_their_mean_size": 9.7}, "rev-vdW-DF2 against r²SCAN+rVV10": {"on_each_member's_sign": {"agree": 3, "disagree": 0}, "on_each_pair's_order": {"agree": 2, "disagree": 0, "too_close_to_tell": 1}, "mean_difference": 0.08, "mean_absolute_difference_as_percent_of_the_mean_size": 9.4, "mean_absolute_difference_in_changes_between_members_as_percent_of_their_mean_size": 9.7}, "CCSD(T) on a cluster against r²SCAN+rVV10": {"on_each_member's_sign": {"agree": 3, "disagree": 0}, "on_each_pair's_order": {"agree": 2, "disagree": 0, "too_close_to_tell": 1}, "mean_difference": 0.12, "mean_absolute_difference_as_percent_of_the_mean_size": 14.2, "mean_absolute_difference_in_changes_between_members_as_percent_of_their_mean_size": 17.7}, "RPBE against r²SCAN+rVV10": {"on_each_member's_sign": {"agree": 3, "disagree": 0}, "on_each_pair's_order": {"agree": 2, "disagree": 0, "too_close_to_tell": 1}, "mean_difference": 0.533, "mean_absolute_difference_as_percent_of_the_mean_size": 63.0, "mean_absolute_difference_in_changes_between_members_as_percent_of_their_mean_size": 59.7}, "ωB97M-V on a cluster against r²SCAN+rVV10": {"on_each_member's_sign": {"agree": 3, "disagree": 0}, "on_each_pair's_order": {"agree": 2, "disagree": 0, "too_close_to_tell": 1}, "mean_difference": 0.0933, "mean_absolute_difference_as_percent_of_the_mean_size": 11.0, "mean_absolute_difference_in_changes_between_members_as_percent_of_their_mean_size": 9.7}}}, {"quantity": "the reaction energy, in eV", "methods_and_checks": ["Plane-wave PAW DFT on slabs in VASP 6.6.1, with no zero-point terms. A learned potential proposed the structures, r²SCAN+rVV10 converged them, and any other method is a single point on those. Where 17 saddles from the same search were set against experiments, mostly for small molecules on silicon and metals, r²SCAN+rVV10's energy from the gas was off by 0.38 eV on average (70% of their mean size), and too low in 16. Against seven measured activation energies of eliminations from silanes, halodisilanes and germanes in the gas, r²SCAN+rVV10 with zero-point terms was off by 0.18 eV on average (8%), and missed our mark on the changes between like reactions (0.28 eV off, or about 100% of their mean size). On those molecules ωB97M-V (7%) and CCSD(T) (5%) met our marks. The highest step of one atom's removal didn't predict the measured activation energies of eight whole etches of Si and SiO₂, and missed our mark. Three of those, all by halogens or their atoms, had a stage for which no path to a stable product was found, and the other five were off by 0.8 eV on average (about 80%). These checks, and any counts of repeated searches, are from calculations in our DFT code, another code. The quickest 26 of 28 steps that were searched afresh in both codes had the same sort of outcome, though in one a search found only a part of the path. Their r²SCAN+rVV10 barriers and other energies differed by a mean 0.018 eV (under 2%), and by at most 0.05 eV but for two reaction energies (0.13 and 0.28 eV), whose searches probably found different products. The other 2 weren't compared. RPBE has no dispersion term, so can put a state that dispersion binds, as it does a large adsorbed molecule, far too high. The methods' agreement is therefore also counted without it. A value “on a cluster” is a hybrid's on the slab, corrected to the named method on a cluster that is cut from it, and so isn't independent of that hybrid's. A relay comes back unchanged, so it can't change this energy. Any differences here only show which forms of the surface and the product each case's search found."], "members": [{"member": "H₂O", "note": "Its own record lists a doubt. It's to the lowest product found, which is at another bond or site than the path. The path's own is +0.49 eV in r²SCAN+rVV10.", "r²SCAN+rVV10": -0.04, "HSE06-D3(BJ)": 0.11, "rev-vdW-DF2": 0.07, "RPBE": 0.43}, {"member": "a group of the surface", "note": "Its own record lists a doubt. It's to the lowest product found, which is at another bond or site than the path. The path's own is +0.65 eV in r²SCAN+rVV10.", "r²SCAN+rVV10": -0.04, "HSE06-D3(BJ)": 0.11, "rev-vdW-DF2": 0.07, "RPBE": 0.43}, {"member": "none", "note": "Its own record lists a doubt. It's to the lowest product found, which is at another bond or site than the path. The path's own is +0.49 eV in r²SCAN+rVV10.", "r²SCAN+rVV10": -0.04, "HSE06-D3(BJ)": 0.11, "rev-vdW-DF2": 0.07, "RPBE": 0.43}], "agreement": {"margin": 0.03, "all methods but RPBE": {"on_each_member's_sign": {"agree": 0, "disagree": 3}, "on_each_pair's_order": {"agree": 0, "disagree": 0, "too_close_to_tell": 3}}, "all methods": {"on_each_member's_sign": {"agree": 0, "disagree": 3}, "on_each_pair's_order": {"agree": 0, "disagree": 0, "too_close_to_tell": 3}}, "HSE06-D3(BJ) against r²SCAN+rVV10": {"on_each_member's_sign": {"agree": 0, "disagree": 3}, "on_each_pair's_order": {"agree": 0, "disagree": 0, "too_close_to_tell": 3}, "mean_difference": 0.15, "mean_absolute_difference_as_percent_of_the_mean_size": 375.0, "mean_absolute_difference_in_changes_between_members_as_percent_of_their_mean_size": null}, "rev-vdW-DF2 against r²SCAN+rVV10": {"on_each_member's_sign": {"agree": 0, "disagree": 3}, "on_each_pair's_order": {"agree": 0, "disagree": 0, "too_close_to_tell": 3}, "mean_difference": 0.11, "mean_absolute_difference_as_percent_of_the_mean_size": 275.0, "mean_absolute_difference_in_changes_between_members_as_percent_of_their_mean_size": null}, "RPBE against r²SCAN+rVV10": {"on_each_member's_sign": {"agree": 0, "disagree": 3}, "on_each_pair's_order": {"agree": 0, "disagree": 0, "too_close_to_tell": 3}, "mean_difference": 0.47, "mean_absolute_difference_as_percent_of_the_mean_size": 1175.0, "mean_absolute_difference_in_changes_between_members_as_percent_of_their_mean_size": null}}}]}